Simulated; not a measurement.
{"formula": "K2Na2SeS", "space_group": "P4mm", "property": "spin–orbit splittings at the band edges", "method": {"name": "r²SCAN with spin–orbit coupling", "program": "dft", "known_error": "In our tests on 11 semiconductors with no atom heavier than tellurium, r²SCAN's split-off energies were typically 5% under the measured ones (in Carrier and Wei, arXiv:cond-mat/0403409), while its gaps are usually too narrow, and its spin splittings have had only one test against measurement (Sakano et al., arXiv:1205.3005)."}, "notes": ["The bands, and so the gap, were made self-consistent with spin–orbit coupling, with no atom moved.", "The remaining notes are on the crystal's structure and ground state.", "The gap in r²SCAN+rVV10 is typically 20 to 30% too narrow, by our tests."], "structure": {"cell": {"a": 4.621, "c": 7.523}, "sites": [["K", "1a", 0, 0, 0], ["K", "1b", 0.5, 0.5, 0.2927], ["Na", "2c", 0.5, 0, 0.6589], ["Se", "1a", 0, 0, 0.4309], ["S", "1b", 0.5, 0.5, 0.8694]], "relaxed_in": "r²SCAN+rVV10", "starting_structure": "a calculated one from the Open Quantum Materials Database"}, "values": {"r²SCAN_gap_without_the_coupling_eV": 2.91, "r²SCAN_gap_with_the_coupling_eV": 2.81, "valence_top_at": "Z", "conduction_bottom_at": "Γ", "valence_spin_splitting_meV": 0, "valence_spin_splitting_coefficient_α_eV_Å": "under 0.05", "conduction_spin_splitting_meV": 0, "conduction_spin_splitting_coefficient_α_eV_Å": "under 0.05"}, "ground_state": {"method": "r²SCAN+rVV10", "program": "dft", "energy_above_hull_meV_per_atom": 14, "magnetic_order": "none"}, "notes_on_the_results": {"notes": ["Without the coupling, neither edge is a threefold level that lies clear of the other bands, so no split-off energy is given.", "Spins at the valence edge: the band's two branches lie within 1 meV of each other. Near Z they have no splitting that is linear in k, or one with a coefficient under 0.05 eV Å.", "Spins at the conduction edge: the band's two branches lie within 1 meV of each other. Near Γ they have no splitting that is linear in k, or one with a coefficient under 0.05 eV Å. The fit gives about 0.009, which is too small to be resolved here."]}, "run_times": {"this_property": ["r²SCAN single point, 2 runs (6 atoms): 11 s (75 k-points) and 22 s (256 k-points) on 4 vCPUs (Intel Xeon).", "r²SCAN single point with band energies, 2 runs (6 atoms, 75 k-points): 8 s (bands at 11 k-points) and 15 s (bands at 63 k-points) on 4 vCPUs (Intel Xeon).", "r²SCAN+SOC single point with band energies (6 atoms, 75 k-points, with a search for the band edges over many further k-points): 12 s on 16 vCPUs (AMD EPYC).", "Together these used 6.9 vCPU-minutes."]}}